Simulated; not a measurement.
{"formula": "HfTaO3N", "space_group": "P2_1", "property": "band gap under pressure", "method": {"name": "r²SCAN, from cells of slightly less and more volume with the shape and atoms relaxed, at 0 K", "program": "dft", "known_error": "In our tests of r²SCAN on nine mostly stiff crystals without moments, the gap's dE/d ln V was on average 1.0 eV from the measured one and its dE/dP 7 meV per GPa, though a soft crystal's error per GPa can be many times that."}, "notes": ["The slopes leave out spin–orbit coupling, which can change them.", "The remaining notes are on the crystal's structure and ground state.", "In a wide-gap oxide of Ti, V, Nb, Ta, Mo or W, the gap in r²SCAN is typically 0 to 15% below the measured edge of absorption, by our tests."], "caution": "Some of these results are doubtful; see the notes after them.", "values": {"gap_slope_with_pressure_meV_per_GPa": -3.1, "gap_slope_with_log_volume_eV": 0.73, "least_direct_gap_slope_with_log_volume_eV": 0.33, "hydrostatic_bulk_modulus_GPa": 239}, "structure": {"cell": {"a": 5.043, "b": 5.09, "c": 5.278, "beta": 99.14}, "sites": [["Hf", "2a", 0.2181, 0, 0.0359], ["Ta", "2a", 0.2123, 0.5919, 0.5368], ["O", "2a", 0.0537, 0.292, 0.7713], ["O", "2a", 0.4258, 0.6969, 0.8948], ["O", "2a", 0.4415, 0.844, 0.3979], ["N", "2a", 0.0519, 0.3045, 0.2906]], "relaxed_in": "r²SCAN", "starting_structure": "a calculated one from the Materials Project"}, "ground_state": {"method": "r²SCAN", "program": "dft", "energy_above_hull_meV_per_atom": 52, "band_gap_eV": 3.33, "band_gap_with_spin_orbit_eV": 3.3, "magnetic_order": "none"}, "notes_on_the_results": {"notes": ["With 2% less and more volume (steps of 0.02 in ln V), and the shape and atoms relaxed, the pressure changes by +5.01 and −4.53 GPa, which is a bulk modulus of 239 GPa. Each 1% of volume changes a by 0.40%, b by 0.24% and c by 0.38%, and the angles too.", "The r²SCAN gap changes by −14 meV when squeezed and by +16 meV when stretched, so dE/d ln V is 0.73 eV and dE/dP is −3.1 meV per GPa.", "The least direct gap changes by −7 meV when squeezed and by +6 meV when stretched, so its dE/d ln V is 0.33 eV and its dE/dP is −1.4 meV per GPa.", "A slope of under 1 eV in the volume is within the method's error, so even its sign is unsure."]}, "run_times": {"this_property": ["r²SCAN relaxation in a fixed cell, 7 runs (12 atoms, 280 k-points): from 22 s to 47 s (both of those: 5 steps) on 16 vCPUs (Intel Xeon), summing to 3.8 min.", "r²SCAN single point with band energies, 3 runs (12 atoms): from 31 s (80 k-points, bands at 87 k-points) to 40 s (72 k-points, bands at 83 k-points) on 4 vCPUs (Intel Xeon), summing to 1.9 min.", "Together these used 68 vCPU-minutes."]}}